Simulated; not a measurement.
{"formula": "Re4Si7", "space_group": "Cm", "property": "Seebeck coefficient against doping and temperature", "of": {"carriers": "holes"}, "method": {"name": "Boltzmann equation at a constant relaxation time, on HSE06's bands with spin–orbit coupling, as our own script fitted them to its levels and r²SCAN's", "program": "The DFT code and BoltzTraP2 26.3.1", "known_error": "In our tests on five undoped semimetals at 300 K, it had the wrong sign in two, and missed the measured coefficients by 8 to 79 μV/K, while it gave another, Fe₂VAl, a false gap of about 1 eV. In later tests with the DFT code on ScAs and WSi₂, whose bands overlap by over 1 eV, it had the right signs, and missed their small coefficients by up to 7 μV/K. In our tests on 16 doped crystals with gaps under 1 eV in r²SCAN, it missed 66 measured coefficients by 20 μV/K in the median, and nine in ten by under 70."}, "notes": ["BoltzTraP2 interpolated the bands from 489 k-points that symmetry leaves distinct, and misses further points near the edges by about 2 meV.", "In an intermetallic compound of a transition metal, HSE06 can make the gap far too wide.", "The undoped values hang on the gap, and the coefficient above all on the assumption that electrons and holes have the same relaxation time. At 300 K they hold only for a perfect crystal, since a real one's defects can outnumber so few carriers.", "Each mass is that of one parabolic band with as many holes and the same conductivity or Seebeck coefficient. Those are of the holes alone, and count the undoped crystal's own among them.", "While one sign of carrier conducts, the coefficient depends on how the relaxation time changes with energy, and not on its length. The second set of values has scattering in proportion to the density of states, which in doped crystals missed measurements by more, nearly always falling short, and sometimes had the wrong sign.", "Doping only moves the Fermi level in the static crystal's bands, which is crude at 10²¹ per cm³. Phonon drag and polarons are left out, and whether the crystal can be so doped or so heated isn't calculated."], "caution": "Some of these results are doubtful; see the notes after them.", "values": {"net_doping_per_cm3": [1e+18, 1e+19, 1e+20, 1e+21], "seebeck_coefficient_microvolt_per_K": {"300 K": [377, 202, 87, 26], "600 K": [98, 269, 148, 40], "900 K": [19, 97, 178, 53]}, "seebeck_coefficient_with_scattering_by_density_of_states_microvolt_per_K": {"300 K": [281, 110, 21, 3], "600 K": [139, 188, 71, 11], "900 K": [73, 111, 110, 20]}, "seebeck_coefficient_by_axis_microvolt_per_K": {"best conducting": {"300 K": [369, 194, 76, 18], "600 K": [205, 270, 126, 37], "900 K": [117, 166, 208, 55]}, "second": {"300 K": [394, 217, 99, 48], "600 K": [266, 314, 169, 49], "900 K": [193, 236, 158, 49]}, "third": {"300 K": [266, 172, 90, 11], "600 K": [-450, -300, 136, 20], "900 K": [-385, -395, -118, 43]}}, "conductivity_over_relaxation_time_1e18_per_ohm_m_s": {"300 K": [0.13, 1.2, 8.2, 36], "600 K": [0.44, 0.96, 7.1, 36], "900 K": [1.8, 1.9, 6.3, 36]}, "conductivity_over_relaxation_time_by_axis_1e18_per_ohm_m_s": {"best conducting": {"300 K": [0.23, 2.0, 13, 76], "600 K": [0.59, 1.5, 11, 75], "900 K": [2.1, 2.4, 9.9, 72]}, "second": {"300 K": [0.14, 1.4, 11, 30], "600 K": [0.46, 1.3, 10, 33], "900 K": [2.0, 2.4, 8.6, 34]}, "third": {"300 K": [0.0065, 0.05, 0.27, 1.2], "600 K": [0.26, 0.11, 0.26, 1.2], "900 K": [1.3, 1.0, 0.38, 1.2]}}, "undoped_seebeck_coefficient_microvolt_per_K": {"300 K": 132, "600 K": 37, "900 K": 9}, "undoped_seebeck_coefficient_with_scattering_by_density_of_states_microvolt_per_K": {"300 K": 270, "600 K": 105, "900 K": 68}, "undoped_seebeck_coefficient_by_axis_microvolt_per_K": {"best conducting": {"300 K": 322, "600 K": 160, "900 K": 110}, "second": {"300 K": 341, "600 K": 226, "900 K": 186}, "third": {"300 K": -614, "600 K": -443, "900 K": -384}}, "undoped_conductivity_over_relaxation_time_1e18_per_ohm_m_s": {"300 K": 0.012, "600 K": 0.42, "900 K": 1.8}, "undoped_conductivity_over_relaxation_time_by_axis_1e18_per_ohm_m_s": {"best conducting": {"300 K": 0.017, "600 K": 0.54, "900 K": 2.0}, "second": {"300 K": 0.011, "600 K": 0.42, "900 K": 1.9}, "third": {"300 K": 0.0073, "600 K": 0.3, "900 K": 1.4}}, "undoped_carriers_of_each_sign_per_cm3": {"300 K": 5.7e+16, "600 K": 2.7e+18, "900 K": 1.4e+19}, "fermi_level_below_the_valence_band_top_eV": {"300 K": [-0.04, 0.03, 0.13, 0.45], "600 K": [-0.11, -0.04, 0.1, 0.44], "900 K": [-0.11, -0.08, 0.06, 0.43]}, "conductivity_mass_in_electron_masses": {"300 K": [0.22, 0.24, 0.34, 0.79], "600 K": [0.32, 0.33, 0.4, 0.77], "900 K": [0.41, 0.41, 0.46, 0.79]}, "seebeck_mass_in_electron_masses": {"300 K": [0.41, 0.46, 0.66, 0.87], "600 K": [0.56, 0.57, 0.64, 0.67], "900 K": [0.62, 0.62, 0.64, 0.6]}, "highest_power_factor_over_relaxation_time_1e10_W_per_m_K2_s": {"300 K": 6.2, "600 K": 15, "900 K": 21}, "doping_at_that_power_factor_per_cm3": {"300 K": 7e+19, "600 K": 1e+20, "900 K": 2e+20}, "seebeck_coefficient_at_that_power_factor_microvolt_per_K": {"300 K": 98, "600 K": 148, "900 K": 150}, "with_a_coefficient_of_at_least_100_microvolt_per_K": {"highest_power_factor_over_relaxation_time_1e10_W_per_m_K2_s": {"300 K": 6.2}, "doping_at_that_power_factor_per_cm3": {"300 K": 7e+19}, "seebeck_coefficient_at_that_power_factor_microvolt_per_K": {"300 K": 101}}, "gap_of_these_bands_eV": 0.25}, "structure": {"cell": {"a": 23.149, "b": 3.141, "c": 8.287, "beta": 92.82}, "sites": [["Re", "2a", 0, 0, 0], ["Re", "2a", 0.1161, 0, 0.8585], ["Re", "2a", 0.2455, 0, 0.7395], ["Re", "2a", 0.3711, 0, 0.6078], ["Re", "2a", 0.4972, 0, 0.4774], ["Re", "2a", 0.6223, 0, 0.3676], ["Re", "2a", 0.7462, 0, 0.2566], ["Re", "2a", 0.8706, 0, 0.1137], ["Si", "2a", 0.0381, 0, 0.2838], ["Si", "2a", 0.0774, 0, 0.5743], ["Si", "2a", 0.1728, 0, 0.1298], ["Si", "2a", 0.2035, 0, 0.4497], ["Si", "2a", 0.3287, 0, 0.3127], ["Si", "2a", 0.3414, 0, 0.8926], ["Si", "2a", 0.4528, 0, 0.1852], ["Si", "2a", 0.5301, 0, 0.7793], ["Si", "2a", 0.5823, 0, 0.0718], ["Si", "2a", 0.6634, 0, 0.6761], ["Si", "2a", 0.7597, 0, 0.9702], ["Si", "2a", 0.7896, 0, 0.5454], ["Si", "2a", 0.9157, 0, 0.4161], ["Si", "2a", 0.9227, 0, 0.797]], "relaxed_in": "r²SCAN", "starting_structure": "a calculated one from the Materials Project"}, "ground_state": {"method": "r²SCAN", "program": "dft", "energy_above_hull_meV_per_atom": 0, "magnetic_order": "none"}, "notes_on_the_results": {"notes": ["The bands are r²SCAN's, corrected by a fit to HSE06's own levels at 51 k-points. Near the edges the fit misses a point that is left out of it by about 14 meV, on average.", "The bands have a gap of 0.25 eV, against an overlap of 0.06 eV in r²SCAN with spin–orbit coupling. HSE06 was made self-consistent on a thin k-mesh, which can widen a narrow gap by about 0.05 eV.", "Within 0.3 eV of their top, the valence bands have maxima at the zone-boundary point k = (1, 0, 0) (one valley). Here k is in the reciprocal axes of the conventional cell. Valleys with a barrier of under 15 meV between them count as one.", "If the real crystal has a gap, even HSE06 may leave it too narrow or closed, since the structure was relaxed without one, which can move the bonds that set it.", "The undoped crystal's own electrons and holes change the coefficient by 10 μV/K or more up to 10¹⁹ per cm³ at 600 K and up to 10²⁰ at 900 K, and the second set's often at heavier doping and lower temperature too. Those values hang on the gap, and on giving electrons and holes the same relaxation time.", "The values without an axis are for grains of all orientations side by side. In so low a symmetry the axes are the conductivity's principal ones, which are found anew at each doping and temperature. It can conduct under 5% as well along the third as it does at best, so the coefficient there is of little use, and a few carriers of the other sign can set it.", "The highest power factor is sought among the dopings of 10¹⁷ to 10²¹ per cm³ that give the coefficient the carriers' own sign, and leave the Fermi level within 0.5 eV of the gap. At 300 K its coefficient is under 100 μV/K in size, so the carriers' own conduction of heat would leave a poor thermoelectric.", "The remaining notes are on the crystal's structure and ground state.", "Learned potentials relaxed some other structures of this formula and put them higher, and DFT didn't calculate them, so one may still be lower.", "The ground state's bands, in r²SCAN, touch or overlap only slightly, and that functional can close a real gap."]}, "run_times": {"this_property": ["r²SCAN+SOC single point with band energies, 11 runs (22 atoms, 225 k-points): from 48 s (bands at 13 k-points) to 4.4 min (bands at 66 k-points) on 16 vCPUs, summing to 27 min.", "Gaussian-process model of a hybrid's correction to the bands, 4 runs: 2 to 3 s each on 4 vCPUs (Intel Xeon), summing to 11 s.", "HSE06+SOC single point with band energies, 6 runs (22 atoms, 20 k-points, light settings): from 1.8 min (bands at 6 k-points) to 10 min (bands at 9 k-points) on 32 vCPUs, summing to 29 min.", "BoltzTraP2, band interpolation and Boltzmann transport (22 atoms, 16 bands, 489 irreducible k-points): 23 s on 4 vCPUs (Intel Xeon).", "BoltzTraP2, band interpolation and search for valleys (22 atoms, 16 bands, 489 irreducible k-points): 20 s on 4 vCPUs (Intel Xeon).", "Together these used 23 vCPU-hours."]}}